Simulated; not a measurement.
{"formula": "Sc8Ge3SeS4", "space_group": "R-3m", "property": "electric field gradients and quadrupole couplings", "method": {"name": "r²SCAN", "program": "dft", "known_error": "In our tests on 74 crystals, 83 quadrupole couplings of various elements lay typically 10% from the measured ones, and within 25% four times in five, though small ones can be far off."}, "notes": ["The gradients are for atoms at rest. Vzz is the tensor's principal value of largest size. A coupling is the size of eQVzz/h, for the isotope's tabulated quadrupole moment Q (Stone, IAEA, INDC(NDS)-0833, 2021). A site's number counts its element's sites in the structure's order."], "caution": "Some of these results are doubtful; see the notes after them.", "structure": {"cell": {"a": 7.588, "c": 18.641}, "sites": [["Sc", "6c", 0, 0, 0.25], ["Sc", "18h", 0.1629, 0.8371, 0.0832], ["Ge", "9d", 0.5, 0, 0.5], ["Se", "3b", 0, 0, 0.5], ["S", "3a", 0, 0, 0], ["S", "9e", 0.5, 0, 0]], "relaxed_in": "r²SCAN", "starting_structure": "a calculated one from the Alexandria database"}, "values": {"sites": {"Sc1": {"Vzz_1e21_V_per_m2": 0.25, "asymmetry": 0.0, "Vzz_axis": "along c", "isotope": "45Sc", "quadrupole_coupling_size_MHz": 1.31, "highest_NQR_line_MHz": 0.281}, "Sc2": {"Vzz_1e21_V_per_m2": 1.88, "asymmetry": 0.18, "Vzz_axis": "along its bonds to S and Se", "isotope": "45Sc", "quadrupole_coupling_size_MHz": 10.0, "highest_NQR_line_MHz": 2.14}, "Ge": {"Vzz_1e21_V_per_m2": 0.81, "asymmetry": 0.86, "isotope": "73Ge", "quadrupole_coupling_size_MHz": 3.85, "highest_NQR_line_MHz": 0.601}, "Se": {"Vzz_1e21_V_per_m2": 2.0, "asymmetry": 0.0}, "S1": {"Vzz_1e21_V_per_m2": -0.97, "asymmetry": 0.0, "isotope": "33S", "quadrupole_coupling_size_MHz": 1.62, "highest_NQR_line_MHz": 0.81}, "S2": {"Vzz_1e21_V_per_m2": -1.35, "asymmetry": 0.01, "isotope": "33S", "quadrupole_coupling_size_MHz": 2.27, "highest_NQR_line_MHz": 1.13}}}, "ground_state": {"method": "r²SCAN", "program": "dft", "energy_above_hull_meV_per_atom": 13, "magnetic_order": "none"}, "notes_on_the_results": {"notes": ["At Ge, Se, S1 and S2, a coarser mesh of k-points may change the gradient by up to a quarter, or by 0.04 × 10²¹ V/m² where it is small.", "Where the asymmetry is near 1, Vzz's sign and axis say little."]}, "run_times": {"this_property": ["r²SCAN single point with electric field gradients, 2 runs (16 atoms): 11 s (7×7×7 k-mesh) and 17 s (9×9×9 k-mesh) on 16 vCPUs (AMD EPYC)."]}}